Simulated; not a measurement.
{"formula": "HI", "space_group": "C2/c", "property": "orbital make-up of the electronic states", "method": {"name": "r²SCAN+rVV10, with Löwdin's projections of the states", "program": "our DFT code", "known_error": "In our tests on 61 crystals, our DFT code and VASP agreed within 0.05 eV on a centre and 1 point on a share nine times in ten, but another choice of orbitals often changes a share by 10 to 60% of itself, and typically moves a centre by 0.1 eV, or by 0.3 for an early metal's d and 0.7 for a metal's p."}, "notes": ["Our DFT code projects the states on free atoms' orbitals, made orthogonal by Löwdin's method, and our own script averages over energy, so counts and shares are approximate.", "A shell's centre is the mean energy of the middle 80% of its filled states, over all its element's atoms, and its marks are the means around their 10% and 90% points. Its count includes its share of the bonds, so a formally empty shell has one too.", "Energies are from the valence-band top, and states are counted down to −12 eV, or −17 for I 5p. A shell may have gaps between its marks, so its centre is a mean and needn't be a level. Weight in a distant band can pull a mark far out, and the centre too.", "The shares of the highest filled and the lowest empty state are means over any states that are degenerate with them. Those within 0.3 eV can differ, since a flatter band nearby can outweigh that state.", "The rest of the states lies in shells that aren't named, such as most elements' outer s, or in no orbital, as between the atoms.", "These states are calculated without spin–orbit coupling, which would split I 5p.", "The remaining notes are on the crystal's structure and ground state.", "In a crystal of molecules, the gap in r²SCAN+rVV10 was typically 35 to 45% narrower than by G₀W₀ in our tests.", "With spin–orbit coupling a gap in r²SCAN+rVV10 is usually too narrow, so it needn't be nearer the real one than the gap without."], "structure": {"cell": {"a": 11.668, "b": 11.6, "c": 8.788, "beta": 131.62}, "sites": [["H", "8f", 0.0831, 0.1479, 0.4852], ["H", "8f", 0.1471, 0.4103, 0.4982], ["I", "8f", 0.0202, 0.2466, 0.0197], ["I", "8f", 0.2529, 0.0116, 0.9987]], "relaxed_in": "r²SCAN+rVV10", "starting_structure": "a measured one, of the deuterated compound, from the Crystallography Open Database"}, "values": {"filled_shells": {"H 1s": {"electrons_per_atom": 0.7, "centre_eV": -4.53, "lower_mark_eV": -4.9, "upper_mark_eV": -3.7}, "I 5p": {"electrons_per_atom": 5.1, "centre_eV": -1.68, "lower_mark_eV": -4.6, "upper_mark_eV": -0.5}}, "shares_within_0.3_eV_of_the_valence_band_top_percent": {"I 5p": 100}, "shares_within_0.3_eV_of_the_conduction_band_bottom_percent": {"H 1s": 42, "I 5p": 41, "the rest": 18}, "shares_of_the_highest_filled_state_percent": {"I 5p": 100}, "shares_of_the_lowest_empty_state_percent": {"H 1s": 42, "I 5p": 41, "the rest": 17}}, "ground_state": {"method": "r²SCAN+rVV10", "program": "our DFT code", "energy_above_hull_meV_per_atom": 12, "magnetic_order": "none"}, "run_times": {"this_property": ["Our DFT code, r²SCAN+rVV10 single point with density of states (16 atoms, 4×4×4 k-mesh, 9×9×9 k-mesh for the density of states): 45 s on 16 vCPUs (AMD EPYC)."]}}